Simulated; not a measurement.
{"formula": "Y3Cu2In3", "space_group": "P-62m", "property": "orbital make-up of the electronic states", "method": {"name": "r²SCAN, with Löwdin's projections of the states", "program": "our DFT code", "known_error": "In our tests on 61 crystals, our DFT code and VASP agreed within 0.05 eV on a centre and 1 point on a share nine times in ten, but another choice of orbitals often changes a share by 10 to 60% of itself, and typically moves a centre by 0.1 eV, or by 0.3 for an early metal's d and 0.7 for a metal's p."}, "notes": ["Our DFT code projects the states on free atoms' orbitals, made orthogonal by Löwdin's method, and our own script averages over energy, so counts and shares are approximate.", "A shell's centre is the mean energy of the middle 80% of its filled states, over all its element's atoms, and its marks are the means around their 10% and 90% points. Its count includes its share of the bonds, so a formally empty shell has one too.", "Energies are from the Fermi level, and states are counted down to −12 eV, or −17 for Y 4d, In 5s and In 5p. A shell may have gaps between its marks, so its centre is a mean and needn't be a level. Weight in a distant band can pull a mark far out, and the centre too.", "Densities of states are of both spins, and are converged to about 5%, except beside narrow peaks and in dips. Those at the Fermi level are averaged over about 0.1 eV, so beside a steep edge they take in its tail.", "The rest of the states lies in shells that aren't named, such as most elements' outer s, or in no orbital, as between the atoms. Most metals' empty p shells aren't projected on, so their neighbours' counts and shares take in part of that weight.", "The d shell of Y is wide enough to take in part of the neighbours' states, so its weight in the filled states and at the Fermi level can be too high.", "These states are calculated without spin–orbit coupling, which would split In 5p."], "values": {"filled_shells": {"Y 4d": {"electrons_per_atom": 2.1, "centre_eV": -2.04, "lower_mark_eV": -5.3, "upper_mark_eV": -0.3}, "Cu 3d": {"electrons_per_atom": 9.7, "centre_eV": -3.33, "lower_mark_eV": -3.6, "upper_mark_eV": -2.9}, "In 5s": {"electrons_per_atom": 1.1, "centre_eV": -5.77, "lower_mark_eV": -7.7, "upper_mark_eV": -2.4}, "In 5p": {"electrons_per_atom": 2.3, "centre_eV": -2.27, "lower_mark_eV": -5.6, "upper_mark_eV": -0.5}}, "states_at_the_fermi_level_per_eV_per_atom": 0.52, "mean_states_per_eV_per_atom_in_ranges_from_the_fermi_level": {"−1.5 to 0 eV": 0.59, "−0.3 to 0 eV": 0.6, "0 to 0.3 eV": 0.55, "0 to 1.5 eV": 0.59}, "shares_at_the_fermi_level_percent": {"Y 4d": 54, "In 5p": 26, "Cu 3d": 4, "In 5s": 2, "the rest": 14}, "states_at_the_fermi_level_per_eV_per_atom_of_its_element": {"Y 4d": 0.75, "Cu 3d": 0.084, "In 5s": 0.031, "In 5p": 0.37}}, "structure": {"cell": {"a": 7.477, "c": 3.78}, "sites": [["Y", "3f", 0.4105, 0, 0], ["Cu", "2d", "1/3", "2/3", 0.5], ["In", "3g", 0.7582, 0, 0.5]], "relaxed_in": "r²SCAN", "starting_structure": "a calculated one from the Alexandria database"}, "ground_state": {"method": "r²SCAN", "program": "our DFT code", "energy_above_hull_meV_per_atom": 49, "magnetic_order": "none"}, "notes_on_the_results": {"notes": ["Within 1.5 eV of the Fermi level the density of states, per eV and atom and averaged over about 0.1 eV, is highest (0.75) at the lower end of that range. Within 1.5 eV of the Fermi level it is lowest (0.43) at −0.95 eV."]}, "run_times": {"this_property": ["Our DFT code, r²SCAN single point with density of states (8 atoms, 324 k-points, 1,700-point k-mesh for the density of states): 57 s on 4 vCPUs (AMD EPYC)."]}}